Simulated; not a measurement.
{"formula": "KUO2(SO4)(OH)·H2O", "space_group": "P2_1/c", "property": "a calculation that gave no result", "of": {"calculation": "Bader's analysis"}, "method": {"name": "Bader's analysis, for the crystal as relaxed in r²SCAN", "program": "dft"}, "notes": ["The remaining notes are on the crystal's structure and ground state.", "Where empty 5f levels set the gap, that in r²SCAN can be far narrower than a hybrid functional's, and we haven't tested it against measurement.", "With spin–orbit coupling a gap in r²SCAN is usually too narrow, so it needn't be nearer the real one than the gap without."], "caution": "The crystal's structure or ground state is in some doubt; see the notes after the results.", "structure": {"cell": {"a": 8.062, "b": 7.913, "c": 11.363, "beta": 107.63}, "sites": [["K", "4e", 0.0663, 0.0407, 0.2997], ["U", "4e", 0.4219, 0.1007, 0.7048], ["H", "4e", 0.1393, 0.1934, -0.0099], ["H", "4e", 0.3285, 0.1212, 0.0192], ["H", "4e", 0.3345, 0.6672, 0.3452], ["S", "4e", 0.2033, 0.7346, 0.5364], ["O", "4e", 0.0759, 0.6673, 0.5935], ["O", "4e", 0.1497, 0.706, 0.4024], ["O", "4e", 0.2184, 0.5784, 0.0595], ["O", "4e", 0.2457, 0.1672, 0.7594], ["O", "4e", 0.2636, 0.2231, 0.0221], ["O", "4e", 0.3762, 0.6527, 0.5917], ["O", "4e", 0.4104, 0.5132, 0.8483], ["O", "4e", 0.428, 0.6481, 0.3082]], "relaxed_in": "r²SCAN", "starting_structure": "a measured one from the Crystallography Open Database"}, "ground_state": {"method": "r²SCAN", "program": "dft", "energy_above_hull_meV_per_atom": 0, "magnetic_order": "none"}, "notes_on_the_results": {"notes": ["The DFT code has no result, since this run didn't finish.", "The remaining notes are on the crystal's structure and ground state.", "The ground state's band edges weren't searched for again with spin–orbit coupling, so its gap with that may be too wide."]}, "run_times": {"this_calculation": ["r²SCAN single point with Bader charges, stopped by an error, 3 runs (56 atoms, 60 k-points): 5.7 to 8.9 min each on 16 vCPUs (AMD EPYC), summing to 20 min."]}}